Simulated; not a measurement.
{"formula": "CdBiSb", "space_group": "P-1", "property": "plasma frequency and Fermi velocity", "method": {"name": "r²SCAN+rVV10", "program": "The DFT code and BoltzTraP2 26.3.1", "known_error": "In our tests on 28 metals, its plasma frequencies missed the measured ones by 13% in the median and were mostly too high, most of all in the magnets Fe and FeSn, at 1.7 and 2.6 times the measured."}, "notes": ["BoltzTraP2 interpolated the bands from 14002 irreducible k-points. The sums over the Fermi surface are at 300 K, without spin–orbit coupling. The plasma frequency is Drude's, unscreened. All electrons are taken to have one mean free path λ, which isn't calculated. Correlations that make electrons heavier are left out."], "structure": {"cell": {"a": 4.649, "b": 6.075, "c": 6.693, "alpha": 84.67, "beta": 71.41, "gamma": 83.23}, "sites": [["Cd", "2i", 0.0987, 0.2524, 0.4218], ["Bi", "2i", 0.4938, 0.7162, 0.243], ["Sb", "2i", 0.2974, 0.7923, 0.8542]], "relaxed_in": "r²SCAN+rVV10", "starting_structure": "a calculated one from the Alexandria database"}, "values": {"plasma_frequency_eV": 4.45, "rms_fermi_velocity_1e5_m_per_s": 9.03, "resistivity_times_mean_free_path_1e-16_ohm_m2": 25.5, "lowest_plasma_frequency_eV": 2.39, "highest_plasma_frequency_eV": 5.53, "resistivity_times_mean_free_path_along_best_axis_1e-16_ohm_m2": 17.1, "resistivity_times_mean_free_path_along_worst_axis_1e-16_ohm_m2": 53.8}, "ground_state": {"method": "r²SCAN+rVV10", "program": "dft", "energy_above_hull_meV_per_atom": 118, "magnetic_order": "none"}, "notes_on_the_results": {"notes": ["The plasma frequency is 5.53 eV at 3° from b, 4.79 at 12° from c and 2.39 at 10° from the normal to the bc plane, with a root mean square of 4.45. On their own k-mesh, these sums have 0.27 states per eV and atom at the Fermi level.", "The resistivity times λ is 17.1 × 10⁻¹⁶ Ω m² at 6° from b, 24.7 at 16° from c and 53.8 at 11° from the normal to the bc plane, with a harmonic mean of 25.5."]}, "run_times": {"this_property": ["r²SCAN+rVV10 single point with band energies, 14 runs (6 atoms, 270 k-points): from 8 s (bands at 320 k-points) to 1.7 min (bands at 2,800 k-points) on 16 vCPUs, summing to 7.3 min.", "BoltzTraP2, band interpolation and Boltzmann transport, 3 runs (6 atoms, 4 bands): from 8 s (218 irreducible k-points) to 16 s (1,682 irreducible k-points) on 4 vCPUs (Intel Xeon), summing to 35 s.", "BoltzTraP2, band interpolation and Boltzmann transport, 2 runs (6 atoms, 4 bands): 58 s (4,762 irreducible k-points) and 10 min (14,002 irreducible k-points) on 32 vCPUs (AMD EPYC).", "Together these used 8.0 vCPU-hours."]}}